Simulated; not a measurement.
{"formula": "Cs3KTh2S6", "space_group": "C2/m", "property": "orbital make-up of the electronic states", "method": {"name": "r²SCAN+rVV10, with Löwdin's projections of the states", "program": "our DFT code", "known_error": "In our tests on 61 crystals, our DFT code and VASP agreed within 0.05 eV on a centre and 1 point on a share nine times in ten, but another choice of orbitals often changes a share by 10 to 60% of itself, and typically moves a centre by 0.1 eV, or by 0.3 for an early metal's d and 0.7 for a metal's p."}, "notes": ["Our DFT code projects the states on free atoms' orbitals, made orthogonal by Löwdin's method, and our own script averages over energy, so counts and shares are approximate.", "A shell's centre is the mean energy of the middle 80% of its filled states, over all its element's atoms, and its marks are the means around their 10% and 90% points. Its count includes its share of the bonds, so a formally empty shell has one too.", "Energies are from the valence-band top, and states are counted down to −12 eV, or −17 for Cs 5p, K 3p, Th 6d and S 3p. A shell may have gaps between its marks, so its centre is a mean and needn't be a level. Weight in a distant band can pull a mark far out, and the centre too.", "The shares of the highest filled and the lowest empty state are means over any states that are degenerate with them. Those within 0.3 eV can differ, since a flatter band nearby can outweigh that state.", "In reality the 5f states of Th are much changed by spin–orbit coupling and by correlation, which are left out, so their figures are only a rough guide.", "The rest of the states lies in shells that aren't named, such as most elements' outer s, or in no orbital, as between the atoms. Most metals' empty p shells aren't projected on, so their neighbours' counts and shares take in part of that weight.", "The empty d shell of Cs isn't projected on, so the other atoms' shares take in part of that weight.", "The d shell of Th is wide enough to take in part of the neighbours' states, so its weight in the filled states can be too high.", "The f shell of Th is empty in the free atom, so its count is mixed in from other states, and its weight in the filled states depends much on the projection.", "r²SCAN puts the empty f levels of Th too low, so their share of the lowest empty states can be too high.", "These states are calculated without spin–orbit coupling, which would split Cs 5p, Th 5f and Th 6d.", "The remaining notes are on the crystal's structure and ground state.", "The gap in r²SCAN+rVV10 is typically 20 to 30% too narrow, by our tests."], "values": {"filled_shells": {"Cs 5p": {"electrons_per_atom": 6.0, "centre_eV": -7.96, "lower_mark_eV": -8.4, "upper_mark_eV": -7.4}, "K 3p": {"electrons_per_atom": 6.0, "centre_eV": -12.33, "lower_mark_eV": -12.4, "upper_mark_eV": -12.0}, "Th 6d": {"electrons_per_atom": 2.2, "centre_eV": null, "lower_mark_eV": null, "upper_mark_eV": -0.9}, "Th 5f": {"electrons_per_atom": 0.6, "centre_eV": -1.03, "lower_mark_eV": -4.4, "upper_mark_eV": -0.3}, "S 3p": {"electrons_per_atom": 4.9, "centre_eV": -1.32, "lower_mark_eV": -2.6, "upper_mark_eV": -0.4}}, "shares_within_0.3_eV_of_the_valence_band_top_percent": {"S 3p": 88, "Th 6d": 5, "Th 5f": 4, "the rest": 4}, "shares_within_0.3_eV_of_the_conduction_band_bottom_percent": {"Th 6d": 57, "S 3p": 7, "Th 5f": 7, "the rest": 29}, "shares_of_the_highest_filled_state_percent": {"S 3p": 87, "Th 6d": 8, "Th 5f": 3, "the rest": 2}, "shares_of_the_lowest_empty_state_percent": {"Th 6d": 57, "S 3p": 6, "Th 5f": 3, "the rest": 34}}, "structure": {"cell": {"a": 20.28, "b": 4.277, "c": 9.487, "beta": 108.57}, "sites": [["Cs", "2a", 0, 0, 0], ["Cs", "4i", 0.348, 0, 0.6728], ["K", "2c", 0, 0, 0.5], ["Th", "4i", 0.3334, 0, 0.1724], ["S", "4i", 0.1731, 0, 0.64], ["S", "4i", 0.1821, 0, 0.041], ["S", "4i", 0.4695, 0, 0.2465]], "relaxed_in": "r²SCAN+rVV10", "starting_structure": "a calculated one from the Alexandria database"}, "ground_state": {"method": "r²SCAN+rVV10", "program": "our DFT code", "energy_above_hull_meV_per_atom": 14, "magnetic_order": "none"}, "notes_on_the_results": {"notes": ["Part of Th 6d lies far down, among the s bands, which pull its lower mark down to −11.2 eV, and can pull its centre too, which comes out at −3.11 eV, so neither is given as a value.", "The highest energy at which Cs 5p holds most of the states is −7.21 eV, and the next band begins 4.15 eV above that. The highest energy at which K 3p holds most of the states is −12.21 eV, and the next band begins 0.25 eV above that."]}, "run_times": {"this_property": ["Our DFT code, r²SCAN+rVV10 single point with density of states (12 atoms, 108 k-points, 1,183-point k-mesh for the density of states): 71 s on 16 vCPUs (Intel Xeon)."]}}